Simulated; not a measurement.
{"formula": "PbBeSiO4", "space_group": "Cm", "property": "refractive index and optical absorption", "method": {"name": "r²SCAN by independent particles, moved to HSE06's gap, without excitons, local fields, phonons or spin–orbit coupling", "program": "dft", "known_error": "In our tests on 54 crystals with direct gaps over 1.2 eV, it missed the refractive index measured below the gap by 3% on average, while Abbe numbers were about a quarter too high, and absorption near the edge was often only half the measured."}, "notes": ["If p, d or f levels of Pb form a band edge, spin–orbit coupling mixes them, which can shrink the spread between polarisations.", "The onsets share the error of HSE06's gap. In our tests on 56 compounds of Tl, Pb or Bi, HSE06 without spin–orbit coupling missed the measured gap by 0.5 eV on average, and was usually too wide.", "Coordinates of k are in the reciprocal axes of the conventional cell.", "The remaining notes are on the crystal's structure and ground state.", "The gap in r²SCAN is typically 20 to 30% too narrow, by our tests.", "With spin–orbit coupling a gap in r²SCAN is usually too narrow, so it needn't be nearer the real one than the gap without."], "caution": "Some of these results are doubtful; see the notes after them.", "structure": {"cell": {"a": 8.51, "b": 5.195, "c": 4.833, "beta": 123.51}, "sites": [["Pb", "2a", 0, 0, 0], ["Be", "2a", 0.2539, 0, 0.73], ["Si", "2a", 0.501, 0, 0.4768], ["O", "2a", 0.3035, 0, 0.1064], ["O", "2a", 0.4515, 0, 0.7567], ["O", "4b", 0.1215, 0.2442, 0.5128]], "relaxed_in": "r²SCAN", "starting_structure": "a calculated one, made by putting other elements into a structure from the Materials Project or the Crystallography Open Database and relaxing it with the learned potential PET-OMat"}, "values": {"refractive_index_at_long_wavelengths": 1.87, "electronic_permittivity": 3.51, "refractive_index_at_589_nm": 1.91, "refractive_index_at_589_nm_by_polarisation": {"at 7° from a": 1.89, "nearly perpendicular to the ab plane": 1.92, "along b": 1.93}, "birefringence_at_long_wavelengths": 0.03, "birefringence_at_589_nm": 0.036, "abbe_number": 35, "onset_of_direct_absorption_at_1_per_μm_eV": 5.51, "onset_above_band_gap_eV": 0.22, "onset_of_direct_absorption_at_10_per_μm_eV": 5.72, "direct_absorption_at_589_nm_per_μm": 0, "efficiency_of_an_ideal_solar_cell_0.5_μm_thick_by_direct_absorption_percent": 0.0}, "ground_state": {"method": "r²SCAN", "program": "dft", "energy_above_hull_meV_per_atom": 15, "magnetic_order": "none"}, "notes_on_the_results": {"notes": ["Every transition is moved up by 0.74 eV, which makes the least direct gap 5.51 eV, as in HSE06. The band gap in HSE06 is 5.29 eV, and without phonons nothing is absorbed between the two.", "The transition across r²SCAN's least direct gap, at the zone-boundary point k = (0.5, 0.5, 0), is allowed: its Kane energy 2|p|²/m is 3.24 eV, as a mean over polarisations.", "Some polarisation reaches 1 per μm at 5.51 eV, and at 5.85 eV all of them do, a spread of 0.34 eV. The first polarisation lies along b and the last at 24° from c, 90° apart.", "Up to 13 eV, the mean ε₂, smoothed by 0.1 eV, has peaks of 4.2 at 6.4 eV, 5.3 at 7.7 eV and 3.1 at 12.2 eV.", "Spin–orbit coupling, which is left out, narrows the least direct gap by 0.47 eV, and may move the onsets by as much.", "The remaining notes are on the crystal's structure and ground state.", "The crystal lies 15 meV per atom above another structure of this formula, one from our own calculations in space group Cc."]}, "run_times": {"this_property": ["HSE06 single point with band energies (7 atoms, 60 k-points, bands at 5 k-points): 5 s on 16 vCPUs (AMD EPYC).", "r²SCAN single point with independent-particle optics (7 atoms, 192 k-points, 43 bands, k·p interpolation between the k-points): 32 s on 4 vCPUs (Intel Xeon).", "r²SCAN single point with independent-particle optics (7 atoms, 192 k-points, 1 k-point for the optics, 14 empty bands): 16 s on 4 vCPUs (Intel Xeon).", "Together these used 4.5 vCPU-minutes."]}}